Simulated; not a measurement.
{"formula": "BiSb3Te6", "space_group": "R-3m", "property": "one free layer's structure and bands, and the energy to peel it off the crystal", "method": {"name": "r²SCAN+rVV10, with HSE06 for the gap that is marked so", "program": "dft", "known_error": "In our tests its exfoliation energies lay within the wide scatter of measurements for three crystals and 35% under the one measurement for a fourth, the gaps of 11 monolayers were on average a fifth narrower than tunnelling spectra give on a substrate (which itself narrows them), and the ionisation energies of three dichalcogenides were within 0.15 eV of the usual values on a substrate, so that with the narrow gaps their affinities came out 0.4 to 0.6 eV too large, while wide-gap BN's ionisation energy was 1.5 eV too small. Those tests were all without HSE06."}, "notes": ["Here k is in the reciprocal vectors of the layer's cell.", "The layer's other figures leave out spin–orbit coupling.", "The shortest contact between the crystal's layers is Te–Te.", "The layer was relaxed with about 14 Å of vacuum between its images, keeping its symmetry, and wasn't tested for distortions or unstable vibrations. Its cell is converged to about 0.3% by its stress, with any steps made between relaxations in fixed cells.", "The space group and the ground state are the bulk crystal's, as are the sizes of the errors in the later notes, though their warnings about the method hold for the layer too.", "The remaining notes are on the crystal's structure and ground state.", "The ground state's band edges weren't searched for again with spin–orbit coupling, so its gap with that may be too wide. The ground state's two gaps alone don't show whether spin–orbit coupling has inverted the bands.", "Without spin–orbit coupling, the gap in r²SCAN+rVV10 of a compound of Pb, Bi or Po can be far wider than the real one, as it is in PbTe and Bi₂Te₃.", "With spin–orbit coupling a gap in r²SCAN+rVV10 is usually too narrow, unless the bands are inverted, so it needn't be nearer the real one than the gap without."], "caution": "Some of these results are doubtful; see the notes after them.", "structure": {"free_layer": {"layer_group_in_its_standard_setting": "p-3m1", "cell": {"a": 8.583, "b": 8.583, "gamma": 120.0}, "columns": ["element", "x", "y", "height_Å"], "atoms": [["Bi", 0.6667, 0.3333, -2.032], ["Bi", 0.3333, 0.6667, 2.032], ["Sb", 0.166, 0.3319, -1.999], ["Sb", 0.166, 0.834, -1.999], ["Sb", 0.6681, 0.834, -1.999], ["Sb", 0.3319, 0.166, 1.999], ["Sb", 0.834, 0.166, 1.999], ["Sb", 0.834, 0.6681, 1.999], ["Te", 0.3233, 0.1617, -3.718], ["Te", 0.8384, 0.1617, -3.718], ["Te", 0.8384, 0.6767, -3.718], ["Te", 0.3333, 0.6667, -3.678], ["Te", 0.0, 0.0, 0.0], ["Te", 0.0, 0.5, 0.0], ["Te", 0.5, 0.0, 0.0], ["Te", 0.5, 0.5, 0.0], ["Te", 0.6667, 0.3333, 3.678], ["Te", 0.1617, 0.3233, 3.718], ["Te", 0.1617, 0.8384, 3.718], ["Te", 0.6767, 0.8384, 3.718]], "relaxed_in": "r²SCAN+rVV10"}, "bulk_crystal": {"cell": {"a": 8.628, "c": 31.106}, "sites": [["Bi", "6c", 0, 0, 0.3984], ["Sb", "18h", 0.1659, 0.8341, 0.9363], ["Te", "3a", 0, 0, 0], ["Te", "6c", 0, 0, 0.2162], ["Te", "9e", 0.5, 0, 0], ["Te", "18h", 0.1621, 0.8379, 0.1192]], "relaxed_in": "r²SCAN+rVV10", "starting_structure": "an ordered model of a disordered alloy, made by putting other elements into a structure from the Materials Project or the Crystallography Open Database and relaxing it with the learned potential PET-OMat"}}, "values": {"exfoliation_energy_meV_per_Å2": 20.0, "exfoliation_energy_meV_per_atom": 64, "layer_band_gap_eV": 0.99, "layer_gap_is_direct": null, "layer_least_direct_gap_eV": 1.05, "layer_least_direct_gap_at": "a point 0.3 of the way from Γ to M", "layer_band_gap_hse06_eV": 1.17, "layer_band_gap_with_spin_orbit_eV": 0.45, "layer_ionisation_energy_eV": 5.23, "layer_electron_affinity_eV": 4.24, "layer_magnetic_order": "none", "layer_thickness_between_outermost_nuclei_Å": 7.44, "layer_strain_when_freed_percent": -0.5, "layer_spacing_in_the_crystal_Å": 10.37, "shortest_contact_between_layers_Å": 3.87}, "ground_state": {"method": "r²SCAN+rVV10", "program": "dft", "energy_above_hull_meV_per_atom": 0, "magnetic_order": "none"}, "notes_on_the_results": {"notes": ["The layer's gap comes out indirect, with its valence top at a point near k = (0.36, 0.1) and its conduction bottom at Γ, but by under 0.1 eV, too little for the method to settle.", "In HSE06, by the DFT code, at the same positions and without spin–orbit coupling, the layer's gap is 1.17 eV, direct or nearly so. The crystal's gap in HSE06 is 0.52 eV.", "In the DFT code's r²SCAN+rVV10, the layer's gap is 0.45 eV with spin–orbit coupling and 0.99 eV without. The gaps alone don't show whether it has inverted the bands. The edges weren't searched for, so the gap with it may be narrower."]}, "run_times": {"this_property": ["r²SCAN+rVV10 single point, 8 runs (20 atoms, 4×4×4 k-mesh): 9 to 20 s each on 16 vCPUs (AMD EPYC), summing to 1.7 min.", "r²SCAN+rVV10 single point, 3 runs (20 atoms, cell with vacuum): from 15 s (9 k-points) to 47 s (16 k-points) on 4 vCPUs, summing to 81 s.", "r²SCAN+rVV10 relaxation in a fixed cell, 3 runs (20 atoms, 16 k-points, cell with vacuum, 5 steps): 12 to 17 s each on 16 vCPUs (AMD EPYC), summing to 42 s.", "r²SCAN+rVV10 single point with band energies, 6 runs (20 atoms, 9 k-points, cell with vacuum): from 16 s (bands at 21 k-points) to 31 s (bands at 36 k-points) on 16 vCPUs (AMD EPYC), summing to 2.5 min.", "HSE06 single point with band energies, 2 runs (20 atoms): 29 s (4 k-points, bands at 2 k-points, cell with vacuum) and 44 s (25 k-points, bands at 5 k-points) on 32 vCPUs (AMD EPYC).", "r²SCAN+rVV10+SOC single point with band energies (20 atoms, 9 k-points, bands at 11 k-points, cell with vacuum): 73 s on 16 vCPUs (AMD EPYC).", "Together these used 2.4 vCPU-hours."]}}